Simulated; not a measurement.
{"formula": "ZrTi5Ru6", "space_group": "Immm", "property": "plasma frequency and Fermi velocity", "method": {"name": "r²SCAN", "program": "The DFT code and BoltzTraP2 26.3.1", "known_error": "In our tests on 28 metals, its plasma frequencies missed the measured ones by 13% in the median and were mostly too high, most of all in the magnets Fe and FeSn, at 1.7 and 2.6 times the measured."}, "notes": ["BoltzTraP2 interpolated the bands from 10774 irreducible k-points. The sums over the Fermi surface are at 300 K, without spin–orbit coupling. The plasma frequency is Drude's, unscreened. All electrons are taken to have one mean free path λ, which isn't calculated. Correlations that make electrons heavier are left out."], "caution": "Some of these results are doubtful; see the notes after them.", "structure": {"cell": {"a": 4.381, "b": 6.211, "c": 13.153}, "sites": [["Zr", "2a", 0, 0, 0], ["Ti", "2d", 0.5, 0, 0.5], ["Ti", "4i", 0, 0, 0.3337], ["Ti", "4j", 0.5, 0, 0.1704], ["Ru", "4h", 0, 0.2426, 0.5], ["Ru", "8l", 0, 0.2534, 0.1693]], "relaxed_in": "r²SCAN", "starting_structure": "a calculated one from the Alexandria database"}, "values": {"plasma_frequency_eV": 3.78, "rms_fermi_velocity_1e5_m_per_s": 6.13, "resistivity_times_mean_free_path_1e-16_ohm_m2": 23.0, "lowest_plasma_frequency_eV": 3.55, "highest_plasma_frequency_eV": 3.93, "resistivity_times_mean_free_path_along_best_axis_1e-16_ohm_m2": 21.7, "resistivity_times_mean_free_path_along_worst_axis_1e-16_ohm_m2": 25.9}, "ground_state": {"method": "r²SCAN", "program": "dft", "energy_above_hull_meV_per_atom": 27, "magnetic_order": "none"}, "notes_on_the_results": {"notes": ["The plasma frequency is 3.93 eV along a, 3.84 along b and 3.55 along c, with a root mean square of 3.78. On their own k-mesh, these sums have 0.22 states per eV and atom at the Fermi level.", "The resistivity times λ is 21.7 × 10⁻¹⁶ Ω m² along a, 21.9 along b and 25.9 along c, with a harmonic mean of 23.0.", "These figures aren't quite converged: between the two densest k-meshes that were used, the lowest, the middle and the highest plasma frequency differ by 0.08, 0.15 and 0.12 eV, and their root mean square by 3%."]}, "run_times": {"this_property": ["r²SCAN single point with band energies, 25 runs (12 atoms, 243 k-points): from 17 s (bands at 77 k-points) to 68 s (bands at 979 k-points) on 16 vCPUs (Intel Xeon), summing to 18 min.", "BoltzTraP2, band interpolation and Boltzmann transport, 4 runs (12 atoms, 8 bands): from 4 s (77 irreducible k-points) to 14 s (1,331 irreducible k-points) on 4 vCPUs (Intel Xeon), summing to 33 s.", "BoltzTraP2, band interpolation and Boltzmann transport, 2 runs (12 atoms, 8 bands): 55 s (4,063 irreducible k-points) and 6.1 min (10,774 irreducible k-points) on 32 vCPUs (AMD EPYC).", "Together these used 8.6 vCPU-hours."]}}